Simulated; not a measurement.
{"formula": "V3Si", "space_group": "Pm-3n", "property": "the elastic constants, and the bulk, shear and Young's moduli", "method": {"name": "small strains, starting from the crystal as relaxed in BEEF-vdW", "program": "VASP 6.6.1", "run_in": "BEEF-vdW", "as_run": ["VASP strained the relaxed crystal, in BEEF-vdW."], "in_general": "The cell is strained slightly along each independent direction, its atoms are relaxed, and the elastic constants are read from the stresses, in the ground state's own method and magnetic order. The moduli are Hill's means for a dense polycrystal at 0 K. They say how a perfect crystal gives at first, and nothing of when it yields or breaks. Our DFT code, VASP or ABINIT gives the forces and stresses, and our own scripts fit the constants to them. Outside our DFT code they also relax the atoms, and they correct VASP's stress for its cutoff."}, "notes": ["VASP strained the relaxed crystal, in BEEF-vdW."], "values": {"bulk_modulus_in_GPa": 198, "shear_modulus_in_GPa": 54, "Young's_modulus_in_GPa": 150}, "structure": {"cell": {"a": 4.7}, "sites": [["V", "6c", 0.25, 0, 0.5], ["Si", "2a", 0, 0, 0]], "relaxed_in": "BEEF-vdW", "starting_structure": "a measured one from the Crystallography Open Database"}, "notes_on_the_results": {"notes": ["Elastic constants in GPa (atoms relaxed under strains of about 2%): C₁₁ = 250, C₁₂ = 172, C₄₄ = 67.8.", "A polycrystal, by Hill's mean: bulk modulus 198 GPa, shear modulus 54.5 GPa, Young's modulus 150 GPa, Poisson's ratio 0.37."]}, "run_times": {"this_calculation": ["The learned potential PET-OMat, finite-difference Hessian to precondition DFT's relaxation, 2 runs (8 atoms): 9 to 11 s each on 4 vCPUs (Intel Xeon).", "VASP, BEEF-vdW relaxation in a fixed cell for the elastic constants, 2 runs (8 atoms, 15×15×15 k-mesh): 21 min (4 steps) and 40 min (5 steps) on 16 vCPUs.", "Together these used 16 vCPU-hours."]}}